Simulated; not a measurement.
{"guest": "Ta", "face": "RuAl(100)", "about": "Ta in place of Ru, from the face inwards. That bears on whether it gathers at the face of a growing film of RuAl, or is buried in it. The face was cut from the crystal with a = 2.99 Å, with Al outermost.", "method": "Plane-wave PAW DFT in VASP 6.6.1, with its usual datasets at 450 eV. rev-vdW-DF2 made the structures, from the proposals of the learned potential PET-MAD. RPBE, BEEF-vdW and r²SCAN+rVV10 are single points on those, with all lengths scaled to each one's own lattice. The face is an ideal one, in a small cell with no other defect, and energies are electronic unless they say otherwise. The slab is Al40Ru32, 11.8 Å thick with its lowest 24 atoms held, in a cell of 0.72 nm² by 25.5 Å. Its k-mesh is 3×3 for structures and 4×4 shifted for energies, which are extrapolated from a Gaussian smearing of 0.2 eV, and have a dipole correction. The slab's runs have no spin, and each state was tested for a magnet from one start in rev-vdW-DF2. Against rev-vdW-DF2's, lengths are +1.0% in RPBE, +0.6% in BEEF-vdW, -0.4% in r²SCAN+rVV10. The guest is counted from solid Ta, and the atom that it replaces from solid Ru, which needn't be in equilibrium with this compound.", "search": "One Ru atom was replaced in each of 2 of its planes. At each site, PET-MAD relaxed 32 starts up to 1.5 Å off the site, and DFT the lowest one or two that stayed within 2.4 Å of it and left the other atoms on theirs. Any structure in which whole planes of the film had slid was set aside, even if lower, since these values are for the unfaulted film. The guest may be lower between the atoms, on top of the face, or where a neighbour has filled the site, none of which is sought here, and nor is any barrier.", "known_errors": ["Our check against measurements, mostly quoted ones, had only lone atoms in pure metals, with no halogen and only two on a lattice site. It added the interstitials' zero-point energies. For the deepest H's energy against the enthalpy of solution in the bulk, in 14 cases (H), rev-vdW-DF2 was off by a mean 0.11 eV (24% of their mean size), and by 21% in the changes between them, which met our mark. The first figure is 42% in RPBE, 52% in BEEF-vdW and 23% in r²SCAN+rVV10. For the face's state against the deepest, beside the enthalpy of segregation, in 15 cases (C, S, Si and H), rev-vdW-DF2 was off by a mean 0.29 eV (23% of their mean size), and by 56% in the changes between them, which missed our mark. The first figure is 25% in RPBE, 25% in BEEF-vdW and 30% in r²SCAN+rVV10. Those on a lattice site were off by 0.70 eV (50%) and 0.75 eV (79%), against measurements that we had marked beforehand as weak.", "In random samples, the differences between a case's states and tops moved by a mean 0.01 eV (1% of their mean size) and at most 0.10 eV, in 174 cases, with two more k-points each way in rev-vdW-DF2. Lone atoms' formation energies then moved by a mean 0.01 eV (1% of their mean size) and at most 0.14 eV, in 171 cases. The Bader charges' grid wasn't tested.", "Our DFT code, a second code with its own datasets, differed on the energies between states and tops by a mean 0.02 eV (1% of their mean size) and at most 0.14 eV, in 122 cases, and in r²SCAN+rVV10 by a mean 0.02 eV (1% of their mean size) and at most 0.15 eV, in 122 cases. It didn't repeat the formation energies.", "On lattice sites, a larger slab moved those differences in rev-vdW-DF2 by a mean 0.11 eV (13% of their mean size) and at most 0.53 eV, in 18 cases, and the formation energies by a mean 0.09 eV (5% of their mean size) and at most 0.59 eV, in 20 cases.", "Between the atoms, a larger slab moved those differences in rev-vdW-DF2 by a mean 0.08 eV (4% of their mean size) and at most 0.37 eV, in 9 cases, and the formation energies by a mean 0.05 eV (4% of their mean size) and at most 0.20 eV, in 9 cases.", "With three times the starts, on the same potential, 1 of 119 states and 1 of 15 tops were new or over 0.05 eV lower."], "sites": [{"site_under_the_outermost_atoms_Å": 1.3, "the_guest_lies": "in the site", "formation_energy_eV": {"rev-vdW-DF2": 1.49, "RPBE": 1.48, "BEEF-vdW": 1.58, "r²SCAN+rVV10": 1.62, "range": "0.14 eV, 9% of their mean size", "signs": "agree"}, "energy_over_that_at_4.3_Å_eV": {"rev-vdW-DF2": 1.02, "RPBE": 1.03, "BEEF-vdW": 1.08, "r²SCAN+rVV10": 1.21, "range": "0.19 eV, 18% of their mean size", "signs": "agree"}, "in_rev-vdW-DF2": {"move_off_the_site_Å": 0.2, "height_over_the_clean_face's_outermost_atoms_Å": -1.45, "nearest_neighbours_Å": {"Ru": [2.55, 2.89, 2.89, 2.89, 2.89], "Al": [2.71, 2.71, 2.71, 2.71, 2.73, 2.73, 2.73, 2.73]}, "bader_charge_e": 0.44, "largest_move_of_a_film_atom_Å": 0.3, "it_and_its_neighbours_Å": "Ta 0.00 0.00 -1.45; Ru 0.00 0.00 -4.00; Al 2.31 0.00 -2.87; Al 0.00 -2.31 -2.87; Al 0.00 2.31 -2.87; Al -2.31 0.00 -2.87; Al 2.18 0.00 0.19; Al 0.00 2.19 0.19; Al 0.00 -2.19 0.19; Al -2.19 0.00 0.19; Ru 2.03 2.04 -1.20; Ru 2.03 -2.04 -1.20; Ru -2.04 -2.04 -1.20; Ru -2.04 2.04 -1.20"}}, {"site_under_the_outermost_atoms_Å": 4.3, "the_guest_lies": "in the site", "formation_energy_eV": {"rev-vdW-DF2": 0.46, "RPBE": 0.45, "BEEF-vdW": 0.5, "r²SCAN+rVV10": 0.41, "range": "0.09 eV, 20% of their mean size", "signs": "agree"}, "in_rev-vdW-DF2": {"move_off_the_site_Å": 0.03, "height_over_the_clean_face's_outermost_atoms_Å": -4.33, "nearest_neighbours_Å": {"Al": [2.74, 2.74, 2.74, 2.74, 2.78, 2.78, 2.78, 2.78], "Ru": [2.76, 2.86, 2.86, 2.86, 2.86, 2.9]}, "bader_charge_e": 0.61, "largest_move_of_a_film_atom_Å": 0.19, "it_and_its_neighbours_Å": "Ta 0.00 0.00 -4.33; Al 2.26 0.00 -5.86; Al 0.00 2.26 -5.86; Al -2.26 0.00 -5.86; Al 0.00 -2.26 -5.86; Ru 0.00 0.00 -7.09; Al 0.00 -2.26 -2.70; Al 2.26 0.00 -2.70; Al -2.26 0.00 -2.70; Al 0.00 2.26 -2.70; Ru 2.02 -2.02 -4.27; Ru -2.02 -2.02 -4.27; Ru -2.02 2.02 -4.27; Ru 2.02 2.02 -4.27; Ru 0.00 0.00 -1.43"}}], "run_times": ["rev-vdW-DF2 single points on a crystal at several volumes in VASP, 3 runs (1 to 2 atoms): 370 to 398 s each on 16 vCPUs (AMD EPYC).", "RPBE single points on a crystal at several volumes in VASP, 3 runs (1 to 2 atoms): 25 to 45 s each on 16 vCPUs (AMD EPYC).", "BEEF-vdW single points on a crystal at several volumes in VASP, 3 runs (1 to 2 atoms): 378 to 386 s each on 16 vCPUs (AMD EPYC).", "r²SCAN+rVV10 single points on a crystal at several volumes in VASP, 3 runs (1 to 2 atoms): 96 to 132 s each on 16 vCPUs (AMD EPYC).", "a search with the learned potential PET-MAD, 3 runs (72 atoms): 42 to 85 s each on 16 vCPUs (AMD EPYC).", "rev-vdW-DF2 relaxation of a slab in VASP, with the learned potential PET-MAD choosing the steps, 4 runs (72 atoms): 873 to 1,344 s each on 16 vCPUs (AMD EPYC, Intel Xeon).", "rev-vdW-DF2 single point on a slab in VASP, with Bader's charges by critic2, 3 runs (72 atoms): 401 to 734 s each on 16 vCPUs (AMD EPYC, Intel Xeon).", "RPBE, BEEF-vdW and r²SCAN+rVV10 single points on a slab in VASP, 3 runs (72 atoms): 2,023 to 3,596 s each on 16 vCPUs (AMD EPYC, Intel Xeon).", "rev-vdW-DF2 test for spin in VASP, 3 runs (72 atoms): 2,049 to 2,118 s each on 16 vCPUs (AMD EPYC, Intel Xeon)."]}